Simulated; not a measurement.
{"formula": "Pr3AlN", "space_group": "Pm-3m", "property": "Bader charges", "method": {"name": "r²SCAN+rVV10, with Bader's analysis of the density", "program": "our DFT code", "known_error": "In our tests on ten compounds of lanthanides with 4f in the core, our DFT code's charge on the lanthanide was 0.03 to 0.08 e higher than VASP's, and no other element's differed by more."}, "notes": ["A Bader charge is not an oxidation state: in a salt it's usually smaller, and in an alloy it also counts how the atoms share the space.", "Our own script averages the atoms' charges, and gives any maximum of the density on a bond between two like atoms of a non-metal or metalloid to those atoms.", "Electrons between the atoms, as in an electride, count as an atom's unless the density has a maximum there.", "The remaining notes are on the crystal's structure and ground state.", "Pr is calculated as trivalent, with its 4f electrons held in the core, so their moment and levels are left out. Its PAW file is pslibrary's, regenerated with an added f projector that was set by agreement with VASP."], "structure": {"cell": {"a": 5.028}, "sites": [["Pr", "3c", 0, 0.5, 0.5], ["Al", "1a", 0, 0, 0], ["N", "1b", 0.5, 0.5, 0.5]], "relaxed_in": "r²SCAN+rVV10", "starting_structure": "a calculated one from the Materials Project"}, "values": {"mean_charges_e": {"Pr": 1.26, "Al": -1.87, "N": -1.9}, "mean_basin_volumes_Å3": {"Pr": 23.8, "Al": 40.7, "N": 14.9}}, "ground_state": {"method": "r²SCAN+rVV10", "program": "our DFT code", "energy_above_hull_meV_per_atom": 0, "magnetic_order_without_4f_moments": "none"}, "run_times": {"this_property": ["Our DFT code, r²SCAN+rVV10 single point with Bader charges (5 atoms, 686 k-points): 12 s on 4 vCPUs (AMD EPYC)."]}}